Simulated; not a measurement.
{"material": "amorphous Ge₃₉Sb₂₈Se₂₀Te₁₃", "nominal_atomic_percent": {"Ge": 39.0, "Sb": 28.0, "Se": 20.0, "Te": 13.0}, "how_its_cells_were_made": "A learned potential (a NEP) cooled 6 melts of about 100 atoms (starting temperature 1200 K) at 0.7 K/ps, under 0.3 GPa, and another, PET-MAD, annealed them. VASP, in r²SCAN+rVV10 without spin, then relaxed each glass's atoms and volume at 0 K. The melts were cooled under a load, which was chosen to bring six trial glasses near their measured densities. So fast a quench leaves more disorder than a real glass has, and the composition may really crystallise or unmix.", "cell": "Number 1 of 6. One cell's values scatter about the glass's.", "atoms_in_the_cell": {"Ge": 39, "Sb": 28, "Se": 20, "Te": 13}, "structure": {"method": "A learned potential's quench, last relaxed in r²SCAN+rVV10 by our DFT code.", "cubic_cell_side_angstrom": 14.257, "positions_angstrom": {"Ge": [[9.65, 6.18, 6.46], [5.7, 5.74, 13.77], [0.93, 4.44, 5.96], [9.88, 12.02, 1.33], [5.44, 2.98, 3.72], [6.98, 3.83, 12.56], [2.09, 10.37, 6.72], [13.45, 7.57, 13.84], [12.21, 13.85, 8.7], [10.34, 5.22, 0.48], [0.74, 7.57, 1.53], [4.27, 1.63, 0.1], [3.05, 7.44, 0.66], [3.63, 4.77, 3.94], [13.24, 1.39, 5.82], [8.34, 10.45, 2.72], [12.88, 6.64, 4.56], [1.28, 3.87, 3.55], [11.56, 4.85, 5.61], [6.81, 8.88, 1.41], [10.62, 1.55, 11.11], [0.15, 11.88, 6.71], [1.88, 8.46, 5.21], [4.16, 4.91, 10.94], [7.39, 1.37, 12.06], [0.54, 8.66, 10.06], [4.47, 8.64, 2.29], [14.2, 1.75, 3.54], [6.42, 13.94, 4.92], [13.6, 9.43, 12.1], [8.03, 9.99, 5.14], [12.34, 10.87, 5.78], [9.92, 8.56, 5.91], [4.86, 12.45, 8.3], [13.84, 0.65, 10.3], [12.64, 4.47, 0.96], [14.03, 5.62, 2.68], [2.6, 9.57, 8.96], [0.38, 6.84, 6.28]], "Sb": [[13.22, 13.37, 12.63], [10.72, 10.24, 7.86], [10.89, 0.26, 6.37], [4.14, 11.79, 5.78], [8.48, 0.38, 3.17], [1.28, 0.01, 6.29], [8.71, 12.13, 6.66], [0.67, 9.71, 3.17], [3.33, 8.83, 12.61], [3.16, 0.58, 10.9], [11.71, 6.23, 10.07], [5.49, 7.31, 11.45], [5.76, 9.5, 6.37], [4.24, 7.48, 8.58], [11.7, 8.95, 3.95], [7.12, 9.72, 13.14], [8.99, 4.52, 2.69], [7.17, 2.5, 1.69], [0.5, 1.38, 13.56], [4.38, 7.5, 4.73], [13.14, 3.53, 7.4], [9.99, 8.14, 11.58], [0.72, 11.29, 13.43], [13.01, 8.03, 8.17], [7.79, 0.45, 9.42], [7.54, 5.8, 4.94], [2.31, 5.41, 9.05], [9.03, 5.89, 9.03]], "Se": [[6.31, 4.12, 10.2], [1.36, 1.76, 9.19], [10.45, 13.48, 10.38], [3.6, 11.44, 10.12], [7.11, 11.79, 8.87], [12.71, 2.57, 11.33], [4.45, 0.85, 3.9], [6.98, 6.4, 1.5], [13.72, 5.23, 13.22], [2.41, 14.25, 0.34], [13.59, 11.86, 8.98], [1.4, 6.74, 11.21], [4.82, 10.77, 13.73], [11.13, 12.59, 4.55], [3.6, 5.09, 0.54], [3.27, 2.85, 12.23], [9.25, 4.89, 12.58], [10.83, 3.18, 4.02], [11.45, 10.29, 11.6], [8.73, 11.74, 13.49]], "Te": [[8.16, 8.6, 9.34], [3.13, 10.88, 2.44], [9.72, 2.64, 8.92], [5.58, 13.99, 12.88], [1.0, 13.66, 3.52], [4.9, 0.89, 8.64], [3.38, 3.82, 6.55], [9.58, 1.12, 13.46], [7.01, 3.26, 5.88], [12.66, 1.81, 1.33], [10.95, 7.77, 0.56], [12.81, 11.8, 1.0], [6.61, 12.55, 2.52]]}}, "density": {"method": "The volume that VASP's r²SCAN+rVV10 gave after the learned potential's quench.", "known_error": "It was about 4% under the measured density in 32 chalcogenide glasses and films.", "g_per_cm3": 5.43}, "thermal_conductivity": {"method": "Calculated by the harmonic theory of Allen and Feldman, in r²SCAN+rVV10 without spin, by our plane-wave PAW DFT code. That relaxed the cell's atoms again at its volume, to 0.003 eV/Å, and found its force constants by perturbation theory, at 300 eV and Γ. They were interpolated to 4×4×4 wavevectors. The long-ranged forces of the Born charges are left out in this cell, where the filled and empty levels at that k-point, which may be a defect's, lie within 0.5 eV, and the levels there are smeared by 0.05 eV. A mode's diffusivity sums its couplings to the others by the heat flux, and we gave that sum's delta function a Gaussian's standard deviation of 0.37 meV, which is four spacings of the lower half of the modes. The modes have Bose–Einstein statistics, and the structure is frozen at every temperature. Anharmonicity, the long free paths of sound waves, any electrons' heat and a film's interfaces are left out.", "known_error": "It usually reads low, and it failed its check on changes. For about 35 chalcogenide glasses and films at room temperature, it gave a median of about 0.75 of the measured value, and 0.6 to 1.15 for eight in ten. Most bulk selenides read about 0.7, as did Ge₂Sb₂Te₅, the best-measured film, while one laboratory's films and two Te-rich glasses mostly read high. It followed the changes among bulk Ge–Ga–Se glasses, but among like tellurides it did worse than assuming none. Other temperatures are unchecked, and many such glasses soften or crystallise below 600 K.", "at_300_k_w_per_m_k": 0.171, "along_x_y_and_z_at_300_k_w_per_m_k": [0.191, 0.165, 0.157], "by_temperature_w_per_m_k": {"100 K": 0.156, "150 K": 0.164, "200 K": 0.168, "250 K": 0.17, "300 K": 0.171, "400 K": 0.172, "500 K": 0.172, "600 K": 0.172}}, "run_times": ["r²SCAN+rVV10 relaxation, perturbation theory and Allen–Feldman sums in our DFT code (100 atoms): 1,062 s on 16 vCPUs (AMD EPYC)."]}